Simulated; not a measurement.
{"formula": "KLaI4", "space_group": "P2/m", "property": "spin–orbit splittings at the band edges", "method": {"name": "r²SCAN with spin–orbit coupling", "program": "dft", "known_error": "In our tests on 11 semiconductors with no atom heavier than tellurium, r²SCAN's split-off energies were typically 5% under the measured ones (in Carrier and Wei, arXiv:cond-mat/0403409), while its gaps are usually too narrow, and its spin splittings have had only one test against measurement (Sakano et al., arXiv:1205.3005)."}, "notes": ["The bands, and so the gap, were made self-consistent with spin–orbit coupling, with no atom moved.", "The crystal has an inversion, which with time reversal keeps every level twofold, so no band's spins are split.", "The remaining notes are on the crystal's structure and ground state.", "The gap of a halide in r²SCAN+rVV10 is typically 25 to 35% too narrow, by our tests.", "With spin–orbit coupling a gap in r²SCAN+rVV10 is usually too narrow, so it needn't be nearer the real one than the gap without."], "caution": "Some of these results are doubtful; see the notes after them.", "structure": {"cell": {"a": 7.386, "b": 4.763, "c": 8.603, "beta": 110.81}, "sites": [["K", "1a", 0, 0, 0], ["La", "1f", 0, 0.5, 0.5], ["I", "2m", 0.2608, 0, 0.7235], ["I", "2n", 0.2533, 0.5, 0.2782]], "relaxed_in": "r²SCAN+rVV10", "starting_structure": "a calculated one from the Alexandria database"}, "values": {"r²SCAN_gap_without_the_coupling_eV": 2.93, "r²SCAN_gap_with_the_coupling_eV": 2.71, "valence_top_at": "Γ", "conduction_bottom_at": "Γ", "valence_spin_splitting_meV": 0, "valence_spin_splitting_coefficient_α_eV_Å": 0, "conduction_spin_splitting_meV": 0, "conduction_spin_splitting_coefficient_α_eV_Å": 0}, "ground_state": {"method": "r²SCAN+rVV10", "program": "dft", "energy_above_hull_meV_per_atom": 85, "magnetic_order": "none"}, "notes_on_the_results": {"notes": ["Without the coupling, the valence edge at Γ has three levels within 366 meV. With it, the second pair of levels there lies 231 meV lower than the first, and the third 440 meV lower. The closest fit to one threefold level has a split-off energy of 203 meV. That doesn't count as a value, since levels so far apart may be unrelated, and fit by chance.", "Without the coupling, the conduction edge isn't a threefold level that lies clear of the other bands, so it gets no split-off energy."]}, "run_times": {"this_property": ["r²SCAN single point, 2 runs (6 atoms): 4 s (36 k-points) and 10 s (140 k-points) on 4 vCPUs (AMD EPYC).", "r²SCAN single point with band energies, 2 runs (6 atoms, 36 k-points): 4 s (bands at 5 k-points) and 10 s (bands at 96 k-points) on 4 vCPUs (AMD EPYC).", "r²SCAN+SOC single point with band energies (6 atoms, 36 k-points, with a search for the band edges over many further k-points): 10 s on 16 vCPUs (Intel Xeon).", "Together these used 4.5 vCPU-minutes."]}}